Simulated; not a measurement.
{"material": "amorphous Si₆₅N₃₅ at 2.403 g/cm³", "family": "covalent amorphous films", "design": {"base": "Si", "second": "N", "second_percent": 35, "third": null, "third_percent": 0, "fourth": null, "fourth_percent": 0, "packing": 90}, "nominal_atomic_percent": {"N": 35.0, "Si": 65.0}, "method": "Learned potentials (NEPs) cooled 6 melts of about 99 atoms (starting temperature 3200 to 3500 K) at 5.6 to 24 K/ps, at the design's density. Of several coolings of each, the amorphous one of lowest energy was annealed by the learned potential PET-MAD. The amorphous ones were 6 from NEP89. r²SCAN+rVV10 then relaxed each glass's atoms at 0 K. Springs hindered gas molecules from forming while it was hot, and where there is Si they also hinder any O from bonding to C or H. The density is an input. So fast a quench leaves far more dangling bonds than a real film has, and the composition may really crystallise or unmix. VASP then calculated the cells in r²SCAN+rVV10 at one k-point, without spin. A learned potential proposes how the ions follow a strain or a field, and directions in which it slides are pinned. That can leave one cell's modulus a fifth too high. The moduli are Voigt's averages, an upper bound. Neighbours are counted within 0.4 Å of the sum of their covalent radii but not across four-membered rings, and their means are over the atoms other than hydrogen. The mean bond length averages each kind of bond's median, and leaves out bonds to hydrogen. The formation energy is from the elements' crystals and molecules, with no correction. The electrons' responses are plain r²SCAN's. The spectrum is of independent electrons on a finer mesh, with the empty bands raised by HSE06's shift. The index is at 633 nm, from ε∞ in a finite field, with that spectrum's dispersion.", "check_against_measurements": {"summary": "Against measurements on deposited films, at their measured densities, this method's mean error, and its root-mean-square error in a change, were: Young's modulus 15% high and 31% (9 cases, and 4 with no value); index 31% high and 76% (10 cases, and 7 with no value); dielectric constant κ 4% low and 23% (13 cases, and 1 with no value). Over amorphous materials of all sorts, they were 1% high and 2% for 50 bond lengths, and 1% high and 13% for 53 coordination numbers. The index did no better than predicting no change. No formation energy or thermal conductivity was compared.", "properties": {"Young's modulus": {"bar": "missed, with an error in a change of 31%, against a bar of 22% and 143% for predicting no change", "least_change_taken_as_resolved": "37%"}, "dielectric constant κ": {"bar": "missed, with an error in a change of 23%, against a bar of 15% and 40% for predicting no change", "least_change_taken_as_resolved": "27%"}, "mean bond length": {"bar": "missed, with an error in a change of 2.7% among films, against a bar of 2% and 22% for predicting no change", "least_change_taken_as_resolved": "4%"}, "mean coordination number": {"bar": "missed, with an error in a change of 13% (15% among films), against a bar of 10% and 69% for predicting no change", "least_change_taken_as_resolved": "17%"}}, "failed": {"refractive index": "an error in a change of 76%, against a bar of 3.5% and 18% for predicting no change"}}, "density_g_per_cm3": {"mean": 2.403, "standard_error": 0.0, "cells": 6}, "youngs_modulus_gpa": {"mean": 145.792, "standard_error": 3.614, "cells": 6}, "refractive_index": {"mean": 3.072, "standard_error": 0.268, "cells": 2}, "static_dielectric_constant": {"mean": 12.304, "standard_error": 0.064, "cells": 2}, "mean_coordination": {"mean": 3.597, "standard_error": 0.015, "cells": 6}, "mean_bond_length_angstrom": {"mean": 2.026, "standard_error": 0.003, "cells": 6}, "formation_energy_ev_per_atom": {"mean": -0.473, "standard_error": 0.005, "cells": 6}, "pressure_gpa": {"mean": -4.273, "standard_error": 1.046, "cells": 6}, "neighbours": {"N": {"Si": {"number": 3.005, "median_distance_angstrom": 1.76}}, "Si": {"N": {"number": 1.615, "median_distance_angstrom": 1.76}, "Si": {"number": 2.3, "median_distance_angstrom": 2.399}}}, "notes_on_the_results": {"remarks": ["Cell 1 gave no response to a field. Its ε∞ was very uneven or far too large, as a level in the gap can make it, and is left out.", "Cell 2 gave no response to a field. Its gap in r²SCAN is under 0.25 eV, which is too narrow for a finite field.", "The cells that count have small voids, as 2% of their volume lies over 2.5 Å from any atom.", "HSE06's highest filled and lowest empty levels at Γ, which may be a defect's, lie 0.49, 0.28, 0.65, 0.96 eV apart in the cells. It puts the six levels on each side of the gap 0.42 eV further apart, on average, than r²SCAN does.", "The cells' own indices are 2.795, 3.331.", "These cells' mean spectrum absorbs at the index's wavelength (α is about 100,000 cm⁻¹), so that figure is the real part."]}, "run_times": ["melt and quenches on learned NEPs in LAMMPS, and an anneal on PET-MAD-S 1.6, 6 runs (97 to 102 atoms): 2,569 to 2,883 s each on 4 vCPUs (AMD EPYC).", "r²SCAN+rVV10 relaxation in VASP, 6 runs (97 to 102 atoms): 398 to 651 s each on 16 vCPUs (AMD EPYC, Intel Xeon).", "r²SCAN response to a field in VASP, 3 runs (97 to 102 atoms): 1,447 to 2,563 s each on 16 vCPUs (AMD EPYC).", "r²SCAN response to a field in VASP (again, by damped steps, as the Born charges had missed their sum rule), 2 runs (97 to 102 atoms): 5,334 to 6,887 s each on 16 vCPUs (AMD EPYC, Intel Xeon).", "r²SCAN+rVV10 force constants in VASP, 3 runs (97 to 102 atoms): 457 to 1,042 s each on 16 vCPUs (AMD EPYC, Intel Xeon).", "r²SCAN+rVV10 elastic constants in VASP, 6 runs (97 to 102 atoms): 678 to 1,372 s each on 16 vCPUs (AMD EPYC, Intel Xeon).", "HSE06 levels in VASP, 4 runs (97 to 102 atoms): 99 to 596 s each on 16 vCPUs (AMD EPYC, Intel Xeon).", "r²SCAN optical spectrum in VASP, 4 runs (97 to 102 atoms): 419 to 721 s each on 16 vCPUs (AMD EPYC).", "r²SCAN response to a field in VASP, with no result: 114 s on 16 vCPUs (AMD EPYC)."]}